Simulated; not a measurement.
{"formula": "PNF2", "space_group": "Cmc2_1", "property": "point defect", "of": {"defect": "F vacancy"}, "method": {"name": "r²SCAN+rVV10 supercell at one k-point, searched from several starting structures in PBEsol, corrected for its size, and set against HSE06's band edges", "program": "VASP 6.6.1, with our DFT code for the band edges and the permittivity, and pydefect 0.10.1 for the correction", "known_error": "Seven anion vacancies' levels were 0.6 eV from measured ones on average; formation energies were 0.5 eV off for Schottky and Frenkel pairs, nearly all in halides, and a like calculation of neutral oxygen vacancies was 0.8 eV off."}, "notes": ["Charges from +1 to −1 were calculated, in a supercell of 64 atoms whose images lie 9.8 Å apart. There, at one mean-value k-point, away from Γ, VASP relaxed five defect structures with PBEsol, and then, with r²SCAN+rVV10, the best at each charge that the defect held. A relaxation stops, often at its first step in the second functional, once it is predicted to gain under 4 meV more in the first or 8 meV in the second, and that gain is counted. One that runs out of steps may have up to 50 meV left. The size correction (after Kumagai and Oba) uses a static permittivity of 2.6 to 4.9 by axis.", "The remaining notes are on the crystal's structure and ground state.", "The gap of a halide in r²SCAN+rVV10 is typically 25 to 35% too narrow, by our tests."], "caution": "Some of these results are doubtful; see the notes after them.", "structure": {"cell": {"a": 8.373, "b": 5.143, "c": 4.907}, "sites": [["P", "4a", 0, 0.144, 0], ["N", "4a", 0, 0.0999, 0.3135], ["F", "8b", 0.1399, 0.3279, 0.9304]], "relaxed_in": "r²SCAN+rVV10", "starting_structure": "a calculated one from the Materials Project"}, "values": {"host_band_gap_eV": 7.66, "stable_charges": [1, 0, -1], "further_charges_may_be_stable": true, "transition_levels": [{"charges": "+1/0", "above_valence_band_eV": 2.03, "below_conduction_band_eV": 5.63}, {"charges": "0/-1", "above_valence_band_eV": 4.03, "below_conduction_band_eV": 3.63}], "formation_energy_with_fermi_level_at_valence_band_top_eV": {"+1": -0.21, "0": 1.82, "-1": 5.84}, "formation_energy_with_fermi_level_in_mid_gap_eV": 1.82, "growth_for_these_energies": {"favours_the_defect": "most", "chemical_potentials_from_elements_at_0_K_eV": {"F": -3.41}, "in_equilibrium_with": ["N₂ gas at 1000 K and 1 bar", "elemental P"]}, "opposite_growth": {"chemical_potentials_from_elements_at_0_K_eV": {"F": -3.38}, "in_equilibrium_with": ["N₂ gas at 1000 K and 1 bar", "solid PF₅ from the Materials Project"], "adds_to_formation_energy_eV": 0.03}, "unpaired_electrons": {"+1": 0, "0": 1, "-1": 0}, "capture_of_a_carrier": {"charge_before": -1, "captures": "hole", "zero_phonon_line_eV": 4.03, "relaxation_energy_eV": 1.3, "mean_phonon_energy_meV": 88, "huang_rhys_factor": 14.8, "classical_barrier_to_nonradiative_capture_eV": 1.42, "emission_peak_if_radiative_eV": 2.72, "emission_width_at_300_K_eV": 0.82}}, "ground_state": {"method": "r²SCAN+rVV10", "program": "our DFT code", "energy_above_hull_meV_per_atom": 0, "magnetic_order": "none"}, "notes_on_the_results": {"notes": ["Aligned by the mean electrostatic potential, HSE06's valence-band top lies 0.71 eV below r²SCAN+rVV10's, and its conduction-band bottom 0.42 eV above r²SCAN+rVV10's, whose gap is 6.52 eV with the supercell's settings. Unless it is said below, a deep level stays put while those edges move, so its depth changes by that edge's shift.", "At a charge of +1, its nearest P (at first 1.54 Å away) moves about 0.5 Å outwards. At a charge of 0, with one unpaired electron and 67% of the atoms' spin on one P and one N, its nearest P (at first 1.54 Å away) moves about 0.05 Å inwards. At a charge of −1, its nearest P (at first 1.54 Å away) moves about 0.35 Å inwards.", "At a charge of −1 the defect can capture a hole from the valence-band top, which frees 4.03 eV. The atoms then move, by 1.9 amu^½ Å in mass-weighted distance, and give 1.30 eV to phonons, so the emission peaks at 2.72 eV. Of that relaxation, 0.30 eV is the correction for the cell's size, mostly for the ions' polarisation beyond it. The motion and its forces are only those within the cell. By the forces that set off that motion, the phonons' mean energy is 88 meV, and so the Huang–Rhys factor is 15. That makes the band 0.80 eV wide at half its height in the cold, and 0.82 eV at 300 K. The two states' parabolas cross 1.4 eV up, which is the classical barrier to capture without light. Any error in HSE06's gap passes into these energies. Stiff modes rule the phonons' mean energy, so the Huang–Rhys factor is a lower bound. The hole is taken from its band's edge, though by this method it first traps itself in this crystal, by 0.67 eV, which would lower the zero-phonon line by as much. In our tests in GaN, this method's emission peaks were 0.15 to 0.9 eV too low.", "With the Fermi level at the conduction-band bottom, N on F's site and a distant vacancy of N together cost 2.4 eV less, so there this vacancy may turn into such a pair.", "F₂ and N₂ are taken as no richer than at 1000 K and 1 bar, and all else is at 0 K. With the Fermi level less than 0.21 eV above the valence-band top, or less than 1.82 eV below the conduction-band bottom, its energy is below zero, so it would form until it had pushed the Fermi level back.", "HSE06 often makes so wide a gap too narrow, by a few tenths of an eV or, in the widest, by over 2 eV, so levels may lie further from one edge or both than is given, and one just inside the true gap may be missed. The edges' error also passes into the formation energies of charged states, and of those with a shallow or localised carrier."]}, "run_times": {"this_property": ["Our DFT code, r²SCAN single point, 2 runs (8 atoms): 6 s (96 k-points) and 10 s (392 k-points) on 4 vCPUs (AMD EPYC).", "Our DFT code, r²SCAN single point with band energies, 2 runs (8 atoms, 96 k-points): 6 s (bands at 12 k-points) and 12 s (bands at 113 k-points) on 4 vCPUs (AMD EPYC).", "Our DFT code, HSE06 single point with band energies (8 atoms, 64 k-points, bands at 3 k-points): 26 s on 16 vCPUs (AMD EPYC).", "Our DFT code, r²SCAN single point with band energies (8 atoms, 180 k-points, bands at 4 k-points): 5 s on 4 vCPUs (AMD EPYC).", "Our DFT code, r²SCAN DFPT Γ-point phonons, permittivity and Born charges with their ground state (8 atoms, 96 k-points, further k-points of its own for the field's response): 13 s on 16 vCPUs (AMD EPYC).", "pydefect, finite-size charge corrections, 5 runs: 2 to 3 s each on 4 vCPUs, summing to 12 s.", "Its runs, timed or not, include those on the perfect crystal, and any on an element, but not those behind its hull of competing phases."]}}